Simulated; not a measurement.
{"formula": "CaAu3", "space_group": "P6_3/mmc", "property": "orbital make-up of the electronic states", "method": {"name": "r²SCAN, with Löwdin's projections of the states", "program": "our DFT code", "known_error": "In our tests on 61 crystals, our DFT code and VASP agreed within 0.05 eV on a centre and 1 point on a share nine times in ten, but another choice of orbitals often changes a share by 10 to 60% of itself, and typically moves a centre by 0.1 eV, or by 0.3 for an early metal's d and 0.7 for a metal's p."}, "notes": ["Our DFT code projects the states on free atoms' orbitals, made orthogonal by Löwdin's method, and our own script averages over energy, so counts and shares are approximate.", "A shell's centre is the mean energy of the middle 80% of its filled states, over all its element's atoms, and its marks are the means around their 10% and 90% points. Its count includes its share of the bonds, so a formally empty shell has one too.", "Energies are from the Fermi level, and states are counted down to −12 eV. A shell may have gaps between its marks, so its centre is a mean and needn't be a level. Weight in a distant band can pull a mark far out, and the centre too.", "Densities of states are of both spins, and are converged to about 5%, except beside narrow peaks and in dips. Those at the Fermi level are averaged over about 0.1 eV, so beside a steep edge they take in its tail.", "The empty d shell of Ca is projected on for the shares, and not for the counts.", "The d shell of Ca is wide enough to take in part of the neighbours' states, so its weight at the Fermi level can be too high.", "These states are calculated without spin–orbit coupling, which would split Au 5d."], "caution": "Some of these results are doubtful; see the notes after them.", "structure": {"cell": {"a": 6.051, "c": 4.987}, "sites": [["Ca", "2c", "1/3", "2/3", 0.25], ["Au", "6h", 0.8379, 0.6758, 0.25]], "relaxed_in": "r²SCAN", "starting_structure": "a calculated one from the Alexandria database"}, "values": {"filled_shells": {"Au 5d": {"electrons_per_atom": 9.8, "centre_eV": -4.36, "lower_mark_eV": -5.8, "upper_mark_eV": -2.9}}, "states_at_the_fermi_level_per_eV_per_atom": 0.34, "mean_states_per_eV_per_atom_in_ranges_from_the_fermi_level": {"−1.5 to 0 eV": 0.28, "−0.3 to 0 eV": 0.37, "0 to 0.3 eV": 0.29, "0 to 1.5 eV": 0.32}, "shares_at_the_fermi_level_percent": {"Ca 3d": 23, "Au 5d": 18, "the rest": 60}, "states_at_the_fermi_level_per_eV_per_atom_of_its_element": {"Ca 3d": 0.31, "Au 5d": 0.08}}, "ground_state": {"method": "r²SCAN", "program": "our DFT code", "energy_above_hull_meV_per_atom": 46, "magnetic_order": "none"}, "notes_on_the_results": {"notes": ["Within 1.5 eV of the Fermi level the density of states, per eV and atom and averaged over about 0.1 eV, is highest (0.40) at −0.50 eV. Within 1.5 eV of the Fermi level it is lowest (0.19) at −1.20 eV.", "The rest of the states lies in shells that aren't named, such as most elements' outer s, or in no orbital, as between the atoms. At the Fermi level it is so large that the named shells are a poor description. Most metals' empty p shells aren't projected on, so their neighbours' counts and shares take in part of that weight.", "The remaining notes are on the crystal's structure and ground state.", "Another structure of this formula, one built by analogy with a form of YbAu₃, in space group Pmmn, lies 14 meV per atom below the crystal."]}, "run_times": {"this_property": ["Our DFT code, r²SCAN single point with density of states, 2 runs (8 atoms, 7×7×7 k-mesh, 13×13×13 k-mesh for the density of states): 22 to 34 s each on 4 vCPUs (AMD EPYC).", "Of these, the runs added for the analysis of the shells (methods run: r²SCAN) used 2.3 vCPU-minutes.", "Of these, the runs added for the analysis of the Fermi level (methods run: r²SCAN) used 88 vCPU-seconds.", "A calculation may also rest on runs that weren't added for it."]}}